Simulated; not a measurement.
{"formula": "SO3", "space_group": "P2_1/c", "property": "surface energy and band edges", "of": {"face": "(1 0 0)", "termination": "half a plane of O, with half a plane of S at 0.64 Å, half a plane of O at 1.67 Å, half a plane of S at 2.70 Å, half a plane of O at 3.33 Å and 2 O at 5.70 Å beneath it as cut"}, "method": {"name": "r²SCAN+rVV10 on a slab, with HSE06 for the band edges that are marked so", "program": "dft", "known_error": "In our tests on ten faces, ionisation energies were on average 0.4 eV off in HSE06 and 0.8 in r²SCAN, and up to 1.1 and 1.7 too low (MgO), and seven faces' affinities 0.3 and 0.4 eV off on average, and up to 0.9 and 1.2; the surface energy is untested."}, "notes": ["Layers, chains or molecules can stay where the learned potential left them, with forces under the limit, so the outer atoms' moves are unsure.", "The cut isn't flat, but goes round some atoms.", "The cut breaks no bond between nearest neighbours.", "The slab is bare and stoichiometric. A learned potential (PET-OMat) chose its cut and starting positions, from which r²SCAN+rVV10 relaxed it, with its middle held. A reconstruction may have been missed.", "The remaining notes are on the crystal's structure and ground state.", "The gap in r²SCAN+rVV10 is typically 20 to 30% too narrow, by our tests."], "caution": "Some of these results are doubtful; see the notes after them.", "values": {"surface_energy_J_per_m2": 0.2, "ionisation_energy_eV": 9.71, "electron_affinity_eV": 3.58, "ionisation_energy_hse06_eV": 10.6, "electron_affinity_hse06_eV": 3.11, "gap_at_face_eV": 6.12, "tensile_surface_stress_averaged_over_directions_N_per_m": 0.0, "outer_atoms_move_out_from_slab_middle_A": {"O": -0.01}}, "structure": {"cell": {"a": 6.062, "b": 4.03, "c": 8.85, "beta": 109.95}, "sites": [["S", "4e", 0.1807, 0.024, 0.295], ["O", "4e", 0.0029, 0.2268, 0.6645], ["O", "4e", 0.2868, 0.1961, 0.4403], ["O", "4e", 0.2977, 0.6472, 0.7059]], "relaxed_in": "r²SCAN+rVV10", "starting_structure": "a measured one from the Crystallography Open Database", "slab": {"atoms": 48, "thickness_A": 17.1, "surface_cell": {"a": 4.03, "b": 8.85, "gamma": 90.0}}}, "ground_state": {"method": "r²SCAN+rVV10", "program": "dft", "energy_above_hull_meV_per_atom": 0, "magnetic_order": "none"}, "notes_on_the_results": {"notes": ["The gap is wider than any in our tests, so the band edges may be off by more than in those.", "Another cut of this face gives 0.11 J/m².", "The remaining notes are on the crystal's structure and ground state.", "Its volume ends 8% smaller than in the measured structure from which it began. The calculation leaves out thermal and zero-point expansion."]}, "run_times": {"this_property": ["The learned potential PET-OMat, first guess at the structure, which DFT may not use (16 atoms): 11 s on 4 vCPUs (AMD EPYC).", "The learned potential PET-OMat, screening and relaxations of candidate slabs, 3 runs (at most 128 atoms): from 66 s (1 face) to 7.1 min (14 faces) on 16 vCPUs (Intel Xeon), summing to 9.5 min.", "r²SCAN+rVV10 relaxation in a fixed cell, 10 runs (cell with vacuum): from 28 s (48 atoms, 8 k-points, 2 steps) to 2.0 min (48 atoms, 8 k-points, 6 steps) on 16 vCPUs (AMD EPYC), summing to 12 min.", "r²SCAN+rVV10 single point, 12 runs (cell with vacuum): from 11 s (32 atoms, 6 k-points) to 46 s (48 atoms, 15 k-points) on 16 vCPUs, summing to 4.5 min.", "r²SCAN+rVV10 single point, 6 runs: from 11 s (16 atoms, 60 k-points) to 31 s (32 atoms, 6 k-points, cell with vacuum) on 4 vCPUs (AMD EPYC), summing to 1.8 min.", "r²SCAN+rVV10 single point with band energies, 5 runs (48 atoms, cell with vacuum): from 28 s (15 k-points, bands at 26 k-points) to 73 s (20 k-points, bands at 35 k-points) on 16 vCPUs, summing to 4.4 min.", "r²SCAN+rVV10 single point with band energies, 2 runs (16 atoms, bands at 1 k-point): 7 s (45 k-points) and 7 s (36 k-points) on 4 vCPUs (AMD EPYC).", "HSE06 single point with band energies (16 atoms, 45 k-points, bands at 1 k-point): 20 s on 16 vCPUs (AMD EPYC).", "HSE06 single point, 5 runs (32 atoms, 6 k-points, cell with vacuum): 47 s to 3.7 min each on 16 vCPUs, summing to 12 min.", "Together these used 12 vCPU-hours.", "These runs were for 5 cuts of its faces together."]}}